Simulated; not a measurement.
{"material": "amorphous SiO₂/largely crystalline HfO₂ with an oxide layer of 75% Mg and 25% Zr", "family": "dipole layers between amorphous silica and largely crystalline hafnia", "design": {"dopant": "Zr", "codopant": "Mg", "share": 75}, "added_cations_1e14_per_cm2": {"Mg": 5.44, "Zr": 1.81}, "method": "Learned potentials made this structure. NEP89 quenched the two films, and PET-MAD relaxed them, and then, with every mass set to 25 u, melted the middle of the stack at 5000 K, held it at 3200 K for 4.5 ps, cooled it to 1400 K in 9 ps and then to 100 K, and relaxed it. r²SCAN at 500 eV (PAW, Γ point, dipole correction) then relaxed it for up to 12 steps, towards 0.12 eV/Å. Atoms tagged 0 stayed where the potentials put them, and those tagged 2 moved as one body. The undoped stacks' and crystalline oxides' values were calculated beforehand in the DFT code, with the same PAW files. A threshold shift is the vacuum step of a blank, which is the same stack with a layer of HfO₂, less this stack's.", "check_against_measurements": "This method missed its check: for six elements, differences between mean shifts were 0.32 V off, where 0.25 was allowed and predicting no change gives 0.44. That supports a large change's direction, and not its size. The other quantities are unchecked. No measured shift was compared for Zr.", "limits": "There is no silicon channel, gate metal or fixed charge, and the layer was put at the interface by hand. The potentials have no explicit long-range electrostatics. PET-MAD's energies favour large dipoles more than r²SCAN's do, so it probably exaggerates differences between layers. The slab's free faces can set its gap. The melt's height is fixed by an assumed volume for each oxide, which the added thickness mostly repeats.", "note": "This is one small glass. Its step scatters from glass to glass by 0.6 to 1.2 V, depending on the layer, so only the mean of many is a prediction. A state's shares are as the DFT code divides it among the atoms, and another division would give other shares.", "zero_of_the_shifts": "The blank only adds HfO₂ to HfO₂, which should shift nothing, yet its vacuum step lies 0.26 ± 0.05 V from that of the stack with no layer, for an unknown cause. So the zero of these shifts is unsure by about that much, and those from the blank were mostly more negative than the measured ones. This layer's mean shift is negative from the blank and positive from the stack with no layer, so the calculation doesn't show which way it moves a threshold.", "threshold_shift_of_all_cells_V": {"mean": -0.155, "standard_error": 0.074, "cells": 128, "mean_from_the_stack_with_no_layer": 0.11}, "r2SCAN": {"vacuum_step_hafnia_less_silica_eV": -0.638, "slab_gap_eV": 4.054, "highest_filled_state_shares": {"O": 0.96, "Si": 0.0, "Hf": 0.04, "Mg": 0.0, "Zr": 0.0}, "lowest_empty_state_shares": {"O": 0.45, "Si": 0.03, "Hf": 0.45, "Mg": 0.02, "Zr": 0.06}, "threshold_shift_V": -0.988, "largest_force_left_eV_per_angstrom": 0.11, "dopants": {"Mg": {"effective_coordination_number": 4.44, "oxygen_bond_angstrom": 2.02, "share_of_its_oxygens_on_Si": 0.64, "share_of_its_oxygens_on_Hf": 0.55}, "Zr": {"effective_coordination_number": 5.32, "oxygen_bond_angstrom": 2.084, "share_of_its_oxygens_on_Si": 0.36, "share_of_its_oxygens_on_Hf": 0.64}}, "Si_O_Si_bridges": 39, "oxygens_on_one_Si": 18, "O_O_bonds": 0}, "structure_from_the_learned_potentials": {"cell_angstrom": [10.5, 10.5, 28.0], "elements": "O Si O O O O O O O O O O O Si Si Si O O Si Si O O O O Si Si O Si Si O Si O Si O O O O Si O Si Si O O O Si O O O O O Si O O O O O O O Si O Si O Si O O Si Si Si Si O O O O Hf O O O Hf O O O Hf O O Hf O O Hf Hf O O Hf O O O O Hf O O O O Hf Hf O Hf O Hf Hf O Hf O O O Hf O O Hf O O Hf O O O Hf Hf O Hf O O O O Hf Hf O O Hf O O O O O Hf O O O Mg Mg O O Mg O O O Mg O O Mg Zr O Mg Zr O", "tags": "100110001110111100110010000011100110110001111101011010011110000111001100121121222111221122211111122121222221211212221121221121112212211221112221111111111111111111", "positions_angstrom": [[8.421, 8.971, 12.352], [8.002, 7.991, 5.89], [7.133, 3.147, 7.261], [7.804, 6.568, 9.304], [0.692, 4.417, 9.465], [8.863, 3.274, 5.353], [6.727, 7.056, 5.503], [1.797, 2.548, 8.34], [9.544, 6.622, 11.978], [2.137, 3.581, 17.519], [1.786, 6.543, 10.553], [3.029, 1.208, 6.426], [8.683, 1.431, 14.692], [4.852, 1.894, 12.951], [4.753, 4.475, 14.198], [1.584, 7.083, 14.159], [7.755, 9.486, 5.228], [6.931, 1.698, 5.004], [4.608, 4.297, 11.144], [1.988, 7.994, 11.235], [6.109, 5.636, 7.636], [7.339, 0.576, 7.364], [8.65, 3.838, 11.58], [2.779, 5.827, 8.241], [5.842, 5.8, 6.049], [6.678, 1.872, 8.131], [9.803, 2.257, 7.809], [6.895, 0.259, 5.806], [4.529, 9.024, 9.465], [8.78, 9.383, 15.259], [9.442, 7.922, 15.464], [10.271, 7.116, 8.021], [10.006, 3.238, 6.49], [8.636, 6.702, 14.804], [5.099, 2.723, 11.445], [5.298, 10.439, 5.808], [5.699, 5.144, 10.267], [8.659, 2.403, 10.867], [10.113, 4.796, 6.936], [2.876, 5.554, 6.642], [8.895, 7.682, 8.679], [7.337, 2.146, 9.62], [5.581, 5.794, 14.696], [5.603, 9.916, 10.297], [9.517, 8.158, 11.476], [0.288, 1.812, 16.107], [8.03, 8.326, 7.474], [3.202, 4.316, 10.351], [1.516, 6.285, 6.057], [5.798, 0.609, 12.801], [10.286, 1.938, 14.533], [4.183, 9.732, 7.973], [3.334, 1.676, 13.226], [0.881, 2.665, 5.841], [4.234, 6.1, 5.918], [9.162, 8.598, 9.932], [0.568, 8.766, 11.444], [3.143, 8.79, 10.387], [2.095, 5.263, 9.623], [3.01, 3.944, 6.448], [10.464, 6.344, 6.597], [6.355, 4.455, 5.234], [4.367, 0.51, 7.011], [5.283, 8.033, 12.86], [10.15, 2.142, 10.258], [6.211, 6.248, 9.137], [2.219, 2.569, 6.76], [7.271, 3.165, 5.648], [0.351, 2.863, 9.006], [5.233, 7.558, 9.237], [9.401, 7.14, 5.591], [5.075, 1.674, 7.914], [3.372, 9.452, 14.943], [9.205, 10.098, 22.568], [5.634, 8.787, 16.009], [2.468, 9.814, 17.822], [5.705, 8.634, 21.175], [9.216, 6.288, 18.822], [2.205, 0.857, 20.988], [2.206, 3.382, 21.176], [7.456, 0.891, 22.944], [9.0, 0.446, 16.631], [0.757, 5.702, 14.121], [9.517, 7.704, 17.114], [7.454, 7.516, 21.465], [3.953, 6.142, 22.936], [6.321, 6.568, 17.284], [4.608, 7.762, 14.555], [2.205, 10.099, 22.57], [3.956, 8.95, 22.996], [9.203, 0.852, 20.985], [5.705, 5.644, 18.997], [7.43, 2.222, 19.412], [7.644, 4.864, 19.283], [0.083, 10.238, 17.577], [5.154, 9.612, 18.5], [7.353, 5.364, 15.93], [3.955, 0.892, 22.94], [2.205, 8.632, 21.177], [0.005, 3.324, 13.818], [5.706, 6.108, 20.983], [1.052, 8.358, 17.679], [3.955, 2.267, 21.469], [9.205, 3.377, 21.18], [5.705, 4.851, 22.565], [7.452, 3.702, 22.995], [3.954, 7.518, 21.466], [2.266, 5.314, 18.921], [7.454, 8.95, 22.991], [4.21, 3.022, 17.052], [4.189, 1.902, 18.936], [0.456, 3.699, 22.995], [7.974, 4.199, 14.446], [5.706, 10.1, 22.568], [9.207, 8.629, 21.177], [0.452, 6.14, 22.945], [8.997, 3.351, 18.65], [3.981, 6.825, 19.33], [9.208, 6.101, 20.984], [5.976, 0.993, 18.856], [2.199, 6.106, 20.986], [3.956, 3.701, 22.994], [0.17, 4.889, 19.116], [1.442, 1.406, 17.738], [0.454, 7.512, 21.47], [3.613, 4.093, 15.29], [6.623, 8.548, 17.803], [2.994, 1.408, 16.295], [0.456, 8.948, 22.996], [7.454, 6.143, 22.936], [6.096, 3.891, 16.612], [2.205, 4.85, 22.568], [7.454, 2.264, 21.47], [0.376, 7.607, 19.335], [4.196, 4.453, 18.552], [0.455, 2.264, 21.469], [5.705, 3.384, 21.174], [0.401, 0.645, 13.77], [7.49, 7.509, 19.333], [0.202, 2.198, 19.105], [5.708, 0.858, 20.988], [9.205, 4.849, 22.568], [0.453, 0.889, 22.94], [8.919, 5.005, 17.193], [4.318, 4.836, 12.662], [8.992, 0.075, 13.222], [7.107, 2.544, 15.401], [1.799, 6.44, 17.363], [0.58, 8.086, 15.092], [6.29, 1.124, 10.934], [5.546, 1.293, 16.786], [7.638, 10.252, 17.924], [2.899, 6.7, 15.015], [2.309, 0.404, 14.122], [8.377, 2.293, 17.071], [5.549, 2.987, 14.033], [6.422, 9.267, 12.084], [9.389, 4.937, 13.182], [2.301, 7.743, 12.844], [1.926, 4.972, 15.815], [4.107, 10.206, 16.658], [8.19, 1.172, 11.753]]}, "structure_after_r2SCAN": {"cell_angstrom": [10.5, 10.5, 28.0], "elements": "O Si O O O O O O O O O O O Si Si Si O O Si Si O O O O Si Si O Si Si O Si O Si O O O O Si O Si Si O O O Si O O O O O Si O O O O O O O Si O Si O Si O O Si Si Si Si O O O O Hf O O O Hf O O O Hf O O Hf O O Hf Hf O O Hf O O O O Hf O O O O Hf Hf O Hf O Hf Hf O Hf O O O Hf O O Hf O O Hf O O O Hf Hf O Hf O O O O Hf Hf O O Hf O O O O O Hf O O O Mg Mg O O Mg O O O Mg O O Mg Zr O Mg Zr O", "tags": "100110001110111100110010000011100110110001111101011010011110000111001100121121222111221122211111122121222221211212221121221121112212211221112221111111111111111111", "positions_angstrom": [[8.506, 9.075, 12.31], [8.002, 7.991, 5.89], [7.133, 3.147, 7.261], [7.831, 6.564, 9.305], [0.685, 4.426, 9.458], [8.863, 3.274, 5.353], [6.727, 7.056, 5.503], [1.797, 2.548, 8.34], [9.602, 6.726, 11.846], [2.224, 3.783, 17.386], [1.781, 6.596, 10.507], [3.029, 1.208, 6.426], [8.779, 1.636, 14.564], [4.868, 2.053, 12.927], [4.816, 4.665, 14.104], [1.652, 7.225, 14.057], [7.755, 9.486, 5.228], [6.931, 1.698, 5.004], [4.598, 4.386, 11.1], [2.015, 8.065, 11.14], [6.109, 5.636, 7.636], [7.339, 0.576, 7.364], [8.652, 3.904, 11.488], [2.779, 5.827, 8.241], [5.842, 5.8, 6.049], [6.678, 1.872, 8.131], [9.803, 2.257, 7.809], [6.895, 0.259, 5.806], [4.585, 9.065, 9.449], [8.892, 9.613, 15.111], [9.524, 8.137, 15.319], [10.271, 7.116, 8.021], [10.006, 3.238, 6.49], [8.685, 6.935, 14.678], [5.114, 2.833, 11.402], [5.298, 10.439, 5.808], [5.698, 5.2, 10.227], [8.649, 2.444, 10.83], [10.113, 4.796, 6.936], [2.876, 5.554, 6.642], [8.895, 7.682, 8.679], [7.337, 2.188, 9.6], [5.666, 5.978, 14.561], [5.642, 9.997, 10.254], [9.568, 8.271, 11.396], [0.428, 2.003, 15.925], [8.03, 8.326, 7.474], [3.18, 4.346, 10.341], [1.516, 6.285, 6.057], [5.769, 0.737, 12.781], [10.378, 2.11, 14.372], [4.183, 9.732, 7.973], [3.339, 1.91, 13.182], [0.881, 2.665, 5.841], [4.234, 6.1, 5.918], [9.132, 8.683, 9.87], [0.611, 8.869, 11.305], [3.186, 8.837, 10.318], [2.076, 5.289, 9.614], [3.01, 3.944, 6.448], [10.464, 6.344, 6.597], [6.355, 4.455, 5.234], [4.367, 0.51, 7.011], [5.336, 8.17, 12.733], [10.153, 2.14, 10.257], [6.235, 6.283, 9.116], [2.219, 2.569, 6.76], [7.271, 3.165, 5.648], [0.352, 2.865, 9.007], [5.303, 7.615, 9.212], [9.401, 7.14, 5.591], [5.075, 1.674, 7.914], [3.439, 9.635, 14.801], [9.321, 10.344, 22.37], [5.746, 9.009, 15.815], [2.593, 10.004, 17.647], [5.82, 8.88, 20.977], [9.321, 6.525, 18.644], [2.321, 1.103, 20.79], [2.321, 3.628, 20.978], [7.571, 1.137, 22.746], [9.125, 0.672, 16.507], [0.804, 5.86, 14.04], [9.611, 7.941, 16.96], [7.57, 7.762, 21.266], [4.069, 6.388, 22.738], [6.417, 6.797, 17.097], [4.674, 7.941, 14.433], [2.321, 10.345, 22.371], [4.072, 9.196, 22.798], [9.319, 1.098, 20.787], [5.797, 5.863, 18.81], [7.529, 2.464, 19.215], [7.758, 5.114, 19.104], [0.207, 10.459, 17.43], [5.264, 9.833, 18.302], [7.454, 5.582, 15.788], [4.071, 1.138, 22.742], [2.321, 8.878, 20.979], [0.096, 3.479, 13.62], [5.821, 6.354, 20.785], [1.172, 8.572, 17.497], [4.07, 2.513, 21.271], [9.32, 3.623, 20.982], [5.821, 5.097, 22.367], [7.568, 3.948, 22.797], [4.069, 7.764, 21.268], [2.352, 5.529, 18.774], [7.57, 9.196, 22.793], [4.312, 3.248, 16.939], [4.299, 2.109, 18.779], [0.572, 3.945, 22.797], [8.044, 4.375, 14.317], [5.822, 10.346, 22.37], [9.322, 8.875, 20.979], [0.568, 6.386, 22.747], [9.114, 3.593, 18.488], [4.111, 7.074, 19.122], [9.324, 6.347, 20.786], [6.096, 1.201, 18.689], [2.315, 6.352, 20.788], [4.071, 3.947, 22.796], [0.274, 5.117, 18.957], [1.567, 1.613, 17.599], [0.57, 7.758, 21.272], [3.688, 4.308, 15.203], [6.733, 8.772, 17.609], [3.11, 1.626, 16.174], [0.571, 9.194, 22.798], [7.57, 6.389, 22.738], [6.188, 4.128, 16.513], [2.32, 5.096, 22.37], [7.57, 2.51, 21.272], [0.498, 7.845, 19.149], [4.274, 4.659, 18.446], [0.571, 2.51, 21.271], [5.82, 3.63, 20.976], [0.462, 0.803, 13.606], [7.596, 7.756, 19.137], [0.308, 2.423, 18.927], [5.823, 1.104, 20.789], [9.321, 5.095, 22.37], [0.568, 1.135, 22.742], [9.038, 5.235, 17.023], [4.331, 4.992, 12.584], [9.055, 0.187, 13.188], [7.18, 2.733, 15.317], [1.878, 6.641, 17.206], [0.66, 8.276, 14.938], [6.246, 1.228, 10.917], [5.667, 1.533, 16.619], [7.735, 10.487, 17.756], [2.976, 6.872, 14.905], [2.35, 0.559, 13.994], [8.523, 2.522, 16.907], [5.601, 3.171, 13.956], [6.523, 9.391, 12.028], [9.446, 5.05, 13.044], [2.349, 7.87, 12.735], [1.981, 5.142, 15.717], [4.218, 10.431, 16.487], [8.153, 1.234, 11.731]]}, "run_times": ["melt and quench of 2 cells with the learned potential PET-MAD, 64 runs (162 atoms): 2,016 to 4,498 s each on 4 vCPUs (AMD EPYC, Intel Xeon).", "r²SCAN relaxation, 128 runs (162 atoms): 100 to 1,011 s each on 16 vCPUs (AMD EPYC, Intel Xeon).", "HSE06 single point, 4 runs (162 atoms): 415 to 846 s each on 16 vCPUs (AMD EPYC, Intel Xeon)."]}